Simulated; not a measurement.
{"formula": "Rb3La3HfTe8", "space_group": "R-3m", "property": "orbital make-up of the electronic states", "method": {"name": "r²SCAN+rVV10, with Löwdin's projections of the states", "program": "our DFT code", "known_error": "In our tests on 61 crystals, our DFT code and VASP agreed within 0.05 eV on a centre and 1 point on a share nine times in ten, but another choice of orbitals often changes a share by 10 to 60% of itself, and typically moves a centre by 0.1 eV, or by 0.3 for an early metal's d and 0.7 for a metal's p."}, "notes": ["Our DFT code projects the states on free atoms' orbitals, made orthogonal by Löwdin's method, and our own script averages over energy, so counts and shares are approximate.", "A shell's centre is the mean energy of the middle 80% of its filled states, over all its element's atoms, and its marks are the means around their 10% and 90% points. Its count includes its share of the bonds, so a formally empty shell has one too.", "Energies are from the valence-band top, and states are counted down to −12 eV, or −17 for Rb 4p, La 5d, Hf 5d, Te 5s and Te 5p. A shell may have gaps between its marks, so its centre is a mean and needn't be a level. Weight in a distant band can pull a mark far out, and the centre too.", "The shares of the highest filled and the lowest empty state are means over any states that are degenerate with them. Those within 0.3 eV can differ, since a flatter band nearby can outweigh that state.", "The rest of the states lies in shells that aren't named, such as most elements' outer s, or in no orbital, as between the atoms. Most metals' empty p shells aren't projected on, so their neighbours' counts and shares take in part of that weight.", "The d shell of La is wide enough to take in part of the neighbours' states, so its weight in the filled states can be too high.", "The f shell of La is empty in the free atom, so its count is mixed in from other states, and its weight in the filled states depends much on the projection.", "These states are calculated without spin–orbit coupling, which would split Hf 5d, Rb 4p and Te 5p.", "The remaining notes are on the crystal's structure and ground state.", "The gap in r²SCAN+rVV10 is typically 20 to 30% too narrow, by our tests.", "With spin–orbit coupling a gap in r²SCAN+rVV10 is usually too narrow, so it needn't be nearer the real one than the gap without."], "structure": {"cell": {"a": 9.132, "c": 25.797}, "sites": [["Rb", "9d", 0.5, 0, 0.5], ["La", "9e", 0.5, 0, 0], ["Hf", "3a", 0, 0, 0], ["Te", "6c", 0, 0, 0.2626], ["Te", "18h", 0.1525, 0.8475, 0.0654]], "relaxed_in": "r²SCAN+rVV10", "starting_structure": "a calculated one from the Alexandria database"}, "values": {"filled_shells": {"Rb 4p": {"electrons_per_atom": 6.0, "centre_eV": -10.96, "lower_mark_eV": -11.1, "upper_mark_eV": -10.5}, "La 5d": {"electrons_per_atom": 1.8, "centre_eV": null, "lower_mark_eV": null, "upper_mark_eV": -0.9}, "La 4f": {"electrons_per_atom": 0.2, "centre_eV": -0.83, "lower_mark_eV": -3.1, "upper_mark_eV": -0.3}, "Hf 5d": {"electrons_per_atom": 2.6, "centre_eV": null, "lower_mark_eV": null, "upper_mark_eV": -1.4}, "Te 5s": {"electrons_per_atom": 1.8, "centre_eV": -9.86, "lower_mark_eV": -10.6, "upper_mark_eV": -9.3}, "Te 5p": {"electrons_per_atom": 4.7, "centre_eV": -1.48, "lower_mark_eV": -2.6, "upper_mark_eV": -0.5}}, "shares_within_0.3_eV_of_the_valence_band_top_percent": {"Te 5p": 88, "La 4f": 6, "La 5d": 3, "Hf 5d": 1, "the rest": 2}, "shares_within_0.3_eV_of_the_conduction_band_bottom_percent": {"La 5d": 46, "Hf 5d": 33, "Te 5p": 10, "La 4f": 2, "Te 5s": 1, "the rest": 8}, "shares_of_the_highest_filled_state_percent": {"Te 5p": 91, "La 4f": 8, "the rest": 1}, "shares_of_the_lowest_empty_state_percent": {"La 5d": 53, "Hf 5d": 29, "Te 5p": 8, "Te 5s": 1, "the rest": 9}}, "ground_state": {"method": "r²SCAN+rVV10", "program": "our DFT code", "energy_above_hull_meV_per_atom": 45, "magnetic_order": "none"}, "notes_on_the_results": {"notes": ["Part of La 5d lies far down, among the s bands, which pull its lower mark down to −8.6 eV, and can pull its centre too, which comes out at −2.26 eV, so neither is given as a value.", "Part of Hf 5d lies far down, among the s bands, which pull its lower mark down to −7.3 eV, and can pull its centre too, which comes out at −2.24 eV, so neither is given as a value.", "The highest energy at which Rb 4p holds most of the states is −10.85 eV, and the next band begins 0.20 eV above that."]}, "run_times": {"this_property": ["Our DFT code, r²SCAN+rVV10 single point with density of states (15 atoms, 4×4×4 k-mesh, 8×8×8 k-mesh for the density of states): 2.1 min on 16 vCPUs (Intel Xeon)."]}}